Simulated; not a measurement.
{"formula": "AgCd2GaS4", "space_group": "Pmn2_1", "property": "pair of antisites", "of": {"defect": "Ag and Cd on each other's sites", "charge": 0}, "method": {"name": "r²SCAN supercell, relaxed in a fixed cell", "program": "dft", "known_error": "It wasn't checked against measurement; in seven tests a larger cell changed it by up to 0.34 eV, and may change it by more where the two atoms aren't neighbours or leave their sites."}, "notes": ["Two nearby atoms of unlike elements, from among Ag, Cd and Ga, were exchanged in a supercell of 64 atoms that repeats every 12.6 Å, and all atoms were relaxed in the fixed cell.", "Only the neutral defect was calculated, though in a crystal with a gap a charged one may cost less.", "The remaining notes are on the crystal's structure and ground state.", "r²SCAN puts Cu's and Ag's filled d levels too high, so such a compound's gap is typically 0.6 to 1.1 eV too narrow, and can close."], "structure": {"cell": {"a": 8.178, "b": 6.926, "c": 6.631}, "sites": [["Ag", "2a", 0, 0.1596, 0], ["Cd", "4b", 0.2472, 0.3239, 0.496], ["Ga", "2a", 0, 0.8228, 0.4998], ["S", "2a", 0, 0.1338, 0.6146], ["S", "2a", 0, 0.8201, 0.1557], ["S", "4b", 0.2324, 0.6749, 0.6125]], "relaxed_in": "r²SCAN", "starting_structure": "a measured one from the Crystallography Open Database"}, "values": {"energy_to_exchange_two_nearby_atoms_eV": 0.29}, "ground_state": {"method": "r²SCAN", "program": "dft", "energy_above_hull_meV_per_atom": 0, "magnetic_order": "none"}, "notes_on_the_results": {"notes": ["The cheapest pair is Ag–Cd (3.94 Å), whose exchange takes 0.29 eV.", "The mean distance to the atoms that were nearest to each site goes from 2.57 to 2.57 Å with Cd on Ag's site (4 S) and from 2.54 to 2.54 Å with Ag on Cd's site (4 S).", "The crystal's gap in r²SCAN is 1.59 eV, and the swap leaves no level deep in it, and no free electrons or holes. Its filled levels lie up to about 0.1 eV above the valence band.", "A learned potential (PET-OMat) gave DFT its first guesses, and found no other low minimum by pushing the atoms around this pair, leaving aside any in which it goes back. Also relaxed: Ag–Cd (4.07 Å), 0.01 eV higher; Ag–Cd (4.02 Å), 0.02 eV higher; Ag–Cd (4.13 Å), 0.02 eV higher; Cd–Ga (4.06 Å), 0.41 eV higher; Cd–Ga (4.02 Å), 0.41 eV higher; Cd–Ga (4.00 Å), 0.42 eV higher. Further pairs were relaxed only with that potential, which puts Ag–Ga (4.09 Å) and Ag–Ga (4.05 Å) higher, though it can misrank them."]}, "run_times": {"this_property": ["The learned potential PET-OMat, relaxations of a supercell with an antisite pair (64 atoms, 9 defect positions): 31 s on 16 vCPUs (Intel Xeon).", "r²SCAN relaxation in a fixed cell, 8 runs (64 atoms, 4 k-points): from 25 s to 35 s (both of those: 4 steps) on 16 vCPUs (AMD EPYC), summing to 3.7 min.", "r²SCAN single point, 18 runs (64 atoms): from 32 s (4 k-points, spin-polarised) to 67 s (16 k-points) on 16 vCPUs (AMD EPYC), summing to 13 min.", "r²SCAN single point, 2 runs (16 atoms): 10 s (16 k-points) and 22 s (64 k-points) on 4 vCPUs (AMD EPYC).", "Together these used 4.6 vCPU-hours.", "Its runs, timed or not, include those on the perfect crystal."]}}